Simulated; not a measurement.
{"material": "amorphous Ge₃₀P₁₀S₄₀Se₂₀", "nominal_atomic_percent": {"Ge": 30.0, "P": 10.0, "S": 40.0, "Se": 20.0}, "how_its_cells_were_made": "A learned potential (a NEP) cooled 6 melts of about 100 atoms (starting temperature 1200 K) at 0.7 K/ps, under 0.3 GPa, and another, PET-MAD, annealed them. VASP, in r²SCAN+rVV10 without spin, then relaxed each glass's atoms and volume at 0 K. The melts were cooled under a load, which was chosen to bring six trial glasses near their measured densities. So fast a quench leaves more disorder than a real glass has, and the composition may really crystallise or unmix.", "cell": "Number 3 of 6. One cell's values scatter about the glass's.", "atoms_in_the_cell": {"Ge": 30, "P": 10, "S": 40, "Se": 20}, "structure": {"method": "A learned potential's quench, last relaxed in r²SCAN+rVV10 by our DFT code.", "cubic_cell_side_angstrom": 14.074, "positions_angstrom": {"Ge": [[7.39, 6.5, 8.04], [10.61, 8.79, 13.44], [6.53, 11.77, 7.45], [9.02, 0.77, 12.0], [1.14, 5.16, 8.04], [5.06, 13.06, 1.06], [2.77, 3.06, 10.77], [13.05, 0.4, 3.32], [7.19, 1.87, 0.65], [12.99, 2.8, 0.84], [9.48, 10.58, 5.28], [5.4, 4.35, 0.63], [1.07, 13.78, 6.05], [5.16, 1.91, 2.98], [4.59, 6.99, 2.29], [12.63, 9.64, 6.41], [4.33, 6.09, 9.38], [10.38, 5.03, 8.22], [13.62, 10.81, 12.19], [2.98, 10.29, 1.06], [6.26, 8.91, 9.22], [1.47, 7.76, 2.37], [6.23, 2.38, 11.06], [9.08, 9.44, 2.65], [11.82, 13.64, 0.03], [0.15, 11.93, 9.05], [1.63, 4.98, 13.42], [7.76, 10.84, 13.95], [12.84, 6.24, 5.66], [8.19, 6.59, 0.59]], "P": [[3.77, 2.05, 6.26], [12.45, 3.62, 3.72], [5.22, 0.26, 5.83], [12.08, 6.65, 7.88], [4.0, 12.55, 5.21], [6.97, 3.63, 2.29], [4.65, 12.45, 12.85], [11.21, 3.05, 10.25], [2.59, 11.9, 13.44], [1.91, 10.58, 11.72]], "S": [[4.21, 1.53, 10.15], [2.78, 12.64, 6.94], [5.38, 11.04, 5.68], [7.42, 8.6, 1.39], [8.49, 11.45, 3.5], [1.81, 2.72, 12.72], [10.21, 6.6, 13.74], [11.25, 13.7, 2.21], [5.78, 10.64, 12.69], [0.23, 12.82, 4.2], [13.64, 6.44, 9.2], [12.54, 11.81, 10.48], [2.06, 12.12, 10.23], [2.94, 6.37, 7.67], [6.2, 8.15, 7.1], [3.59, 5.1, 11.19], [11.16, 3.19, 2.11], [11.2, 5.1, 4.63], [7.23, 13.77, 1.18], [11.58, 3.18, 8.1], [9.01, 2.41, 13.51], [4.48, 3.28, 4.76], [13.7, 4.82, 0.52], [6.6, 0.66, 4.42], [8.37, 5.29, 2.36], [0.36, 1.56, 2.03], [9.86, 1.45, 10.01], [8.84, 5.47, 6.7], [7.02, 0.14, 11.36], [9.35, 8.43, 4.65], [6.01, 4.86, 8.59], [4.59, 8.06, 10.39], [5.98, 11.09, 9.5], [13.24, 8.22, 4.78], [9.92, 4.85, 10.36], [6.12, 13.98, 7.66], [11.61, 11.32, 5.41], [1.19, 10.11, 2.32], [8.94, 9.66, 12.29], [1.98, 1.55, 5.2]], "Se": [[11.06, 9.85, 1.46], [13.41, 11.92, 0.2], [8.23, 7.71, 9.9], [11.07, 8.62, 7.95], [12.14, 1.73, 5.06], [6.44, 5.92, 13.23], [8.85, 11.34, 7.41], [0.54, 4.75, 5.79], [12.47, 1.54, 12.99], [0.56, 10.1, 7.55], [3.21, 8.03, 0.34], [12.73, 8.59, 12.37], [3.27, 7.75, 4.09], [3.46, 0.35, 2.18], [10.02, 12.84, 12.8], [13.67, 13.94, 7.9], [5.18, 2.26, 13.47], [1.15, 3.03, 8.99], [3.25, 4.7, 1.51], [4.96, 10.99, 2.24]]}}, "density": {"method": "The volume that VASP's r²SCAN+rVV10 gave after the learned potential's quench.", "known_error": "It was about 4% under the measured density in 32 chalcogenide glasses and films.", "g_per_cm3": 3.19}, "thermal_conductivity": {"method": "Calculated by the harmonic theory of Allen and Feldman, in r²SCAN+rVV10 without spin, by our plane-wave PAW DFT code. That relaxed the cell's atoms again at its volume, to 0.003 eV/Å, and found its force constants by perturbation theory, at 300 eV and Γ. They were interpolated to 4×4×4 wavevectors, with the long-ranged forces of the Born charges. A mode's diffusivity sums its couplings to the others by the heat flux, and we gave that sum's delta function a Gaussian's standard deviation of 0.57 meV, which is four spacings of the lower half of the modes. The modes have Bose–Einstein statistics, and the structure is frozen at every temperature. Anharmonicity, the long free paths of sound waves, any electrons' heat and a film's interfaces are left out.", "known_error": "It usually reads low, and it failed its check on changes. For about 35 chalcogenide glasses and films at room temperature, it gave a median of about 0.75 of the measured value, and 0.6 to 1.15 for eight in ten. Most bulk selenides read about 0.7, as did Ge₂Sb₂Te₅, the best-measured film, while one laboratory's films and two Te-rich glasses mostly read high. It followed the changes among bulk Ge–Ga–Se glasses, but among like tellurides it did worse than assuming none. Other temperatures are unchecked, and many such glasses soften or crystallise below 600 K.", "at_300_k_w_per_m_k": 0.185, "along_x_y_and_z_at_300_k_w_per_m_k": [0.188, 0.194, 0.174], "by_temperature_w_per_m_k": {"100 K": 0.155, "150 K": 0.17, "200 K": 0.178, "250 K": 0.183, "300 K": 0.185, "400 K": 0.188, "500 K": 0.19, "600 K": 0.19}}, "dielectric_response": {"method": "Perturbation theory in r²SCAN+rVV10 by our DFT code, on one shifted k-point, with the ions' part from the harmonic modes at Γ. One soft mode can dominate that part in a cell.", "known_error": "These weren't checked against measurements, and defect levels in a quenched cell's gap can inflate them. In 99 chalcogenide cells the electronic constant was a median 6% above that of a method in VASP, and the static one 9%.", "electronic_dielectric_constant": 5.67, "static_dielectric_constant": 8.33, "mean_born_charges_e": {"Ge": 2.38, "P": 0.97, "S": -1.41, "Se": -1.24}}, "run_times": ["r²SCAN+rVV10 relaxation, perturbation theory with a field and Allen–Feldman sums in our DFT code (100 atoms): 696 s on 16 vCPUs (AMD EPYC)."]}